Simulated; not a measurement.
{"formula": "La2Pt8Sb", "space_group": "Amm2", "property": "electric field gradients and quadrupole couplings", "method": {"name": "r²SCAN", "program": "dft", "known_error": "These runs use's own PAW data, which differ from the ground state's."}, "notes": ["The gradients are for atoms at rest. Vzz is the tensor's principal value of largest size. A coupling is the size of eQVzz/h, for the isotope's tabulated quadrupole moment Q (Stone, IAEA, INDC(NDS)-0833, 2021). A site's number counts its element's sites in the structure's order.", "Spin–orbit coupling is left out, which can move the gradients at and beside Pt and Sb. In our tests it moved some heavy elements' by next to nothing, and Bi's in Bi₂Se₃ by over half."], "caution": "Some of these results are doubtful; see the notes after them.", "structure": {"cell": {"a": 4.325, "b": 18.066, "c": 5.603}, "sites": [["La", "4d", 0, 0.1289, 0], ["Pt", "2a", 0, 0, 0.447], ["Pt", "2b", 0.5, 0, 0.1474], ["Pt", "4d", 0, 0.2042, 0.4848], ["Pt", "4e", 0.5, 0.118, 0.462], ["Pt", "4e", 0.5, 0.2487, 0.7306], ["Sb", "2b", 0.5, 0, 0.7097]], "relaxed_in": "r²SCAN", "starting_structure": "a calculated one from the Open Quantum Materials Database"}, "values": {"sites": {"La": {"Vzz_1e21_V_per_m2": -7.21, "asymmetry": 0.58, "isotope": "139La", "quadrupole_coupling_size_MHz": 35.9, "highest_NQR_line_MHz": 7.43}, "Pt1": {"Vzz_1e21_V_per_m2": -6.93, "asymmetry": 0.32, "Vzz_axis": "along a"}, "Pt2": {"Vzz_1e21_V_per_m2": -8.38, "asymmetry": 0.09, "Vzz_axis": "along c (towards a neighbouring Sb)"}, "Pt3": {"Vzz_1e21_V_per_m2": -24.1, "asymmetry": 0.15, "Vzz_axis": "along a"}, "Pt4": {"Vzz_1e21_V_per_m2": -11.1, "asymmetry": 0.75, "Vzz_axis": "along b"}, "Pt5": {"Vzz_1e21_V_per_m2": -18.5, "asymmetry": 0.96, "Vzz_axis": "at 54° to its shortest bond (to Pt)"}, "Sb": {"Vzz_1e21_V_per_m2": 7.5, "asymmetry": 0.59, "isotope": "121Sb", "quadrupole_coupling_size_MHz": 98.5, "highest_NQR_line_MHz": 27.9}}}, "ground_state": {"method": "r²SCAN", "program": "dft", "energy_above_hull_meV_per_atom": 6, "magnetic_order": "none"}, "notes_on_the_results": {"notes": ["By Löwdin's projections in the DFT code, Pt3's d orbitals hold 8.96 electrons, and dxy + dx²−y² − (dxz + dyz)/2 − dz² is +0.17, with z along the axis of Vzz; Pt4's d orbitals hold 9.02 electrons, and dxy + dx²−y² − (dxz + dyz)/2 − dz² is +0.14, with z along the axis of Vzz; Pt5's d orbitals hold 8.98 electrons, and dxy + dx²−y² − (dxz + dyz)/2 − dz² is +0.11, with z along the axis of Vzz. These counts move charge from anions to cations, so they compare only between sites with like neighbours, and to about 0.03 electron. A positive imbalance makes Vzz more positive, but uneven p orbitals, which aren't counted, often outweigh it.", "The gradient at Pt1, Pt2, Pt3, Pt4 and Pt5 is what is left of large parts that cancel.", "At La and Sb, a coarser mesh of k-points may change the gradient by up to a quarter, or by 0.04 × 10²¹ V/m² where it is small.", "We haven't compared a gradient at Pt1, Pt2, Pt3, Pt4 and Pt5 with measurement, so the known error doesn't cover it.", "Where the asymmetry is near 1, Vzz's sign and axis say little."]}, "run_times": {"this_property": ["r²SCAN single point with electric field gradients (11 atoms, 864 k-points): 1.7 min on 4 vCPUs (Intel Xeon).", "r²SCAN single point with electric field gradients on a coarser k-mesh as a check (11 atoms, 384 k-points): 2.0 min on 4 vCPUs (Intel Xeon).", "r²SCAN single point (11 atoms, 384 k-points): 56 s on 4 vCPUs (AMD EPYC).", "Together these used 19 vCPU-minutes."]}}